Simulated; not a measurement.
{"formula": "Sr2PtAu", "space_group": "P4/mmm", "property": "plasma frequency and Fermi velocity", "method": {"name": "r²SCAN", "program": "The DFT code and BoltzTraP2 26.3.1", "known_error": "In our tests on 28 metals, its plasma frequencies missed the measured ones by 13% in the median and were mostly too high, most of all in the magnets Fe and FeSn, at 1.7 and 2.6 times the measured."}, "notes": ["BoltzTraP2 interpolated the bands from 192 irreducible k-points. The sums over the Fermi surface are at 300 K, without spin–orbit coupling. The plasma frequency is Drude's, unscreened. All electrons are taken to have one mean free path λ, which isn't calculated. Correlations that make electrons heavier are left out."], "caution": "The crystal's structure or ground state is in some doubt; see the notes after the results.", "values": {"plasma_frequency_eV": 4.97, "rms_fermi_velocity_1e5_m_per_s": 7.32, "resistivity_times_mean_free_path_1e-16_ohm_m2": 15.9, "lowest_plasma_frequency_eV": 4.88, "highest_plasma_frequency_eV": 5.02, "resistivity_times_mean_free_path_along_best_axis_1e-16_ohm_m2": 15.3, "resistivity_times_mean_free_path_along_worst_axis_1e-16_ohm_m2": 17.5}, "structure": {"cell": {"a": 3.73, "c": 7.489}, "sites": [["Sr", "2g", 0, 0, 0.2366], ["Pt", "1c", 0.5, 0.5, 0], ["Au", "1d", 0.5, 0.5, 0.5]], "relaxed_in": "r²SCAN", "starting_structure": "a calculated one from the Open Quantum Materials Database"}, "ground_state": {"method": "r²SCAN", "program": "dft", "energy_above_hull_meV_per_atom": 70, "magnetic_order": "none"}, "notes_on_the_results": {"notes": ["The plasma frequency is 5.02 eV in the ab plane and 4.88 along c, with a root mean square of 4.97. On their own k-mesh, these sums have 0.46 states per eV and atom at the Fermi level.", "The resistivity times λ is 15.3 × 10⁻¹⁶ Ω m² in the ab plane and 17.5 along c, with a harmonic mean of 15.9.", "The remaining notes are on the crystal's structure and ground state.", "The crystal lies 70 meV per atom above another structure of this formula, one from Alexandria in space group P2_1/m."]}, "run_times": {"this_property": ["r²SCAN single point with band energies, 3 runs (4 atoms, 432 k-points): from 12 s (bands at 90 k-points) to 25 s (bands at 320 k-points) on 4 vCPUs (Intel Xeon), summing to 53 s.", "BoltzTraP2, band interpolation and Boltzmann transport, 2 runs (4 atoms, 4 bands): 9 s (90 irreducible k-points) and 9 s (192 irreducible k-points) on 4 vCPUs (AMD EPYC).", "Together these used 4.7 vCPU-minutes."]}}